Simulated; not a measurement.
{"series": "Loss of F from MF(NMe2)3 as a radical, in the gas", "what_changes": "the central atom, M", "about": "These values are gathered from the members' own records, and the series may have further members that aren't given here. A pair of members is compared in the methods that have both. The methods disagree on it if two put it in opposite orders, each by more than any stated margin, and it's otherwise too close to tell if one is within that margin. Signs are counted likewise. A percentage is null where the mean size is within the margin. Agreement between methods doesn't show that they're right.", "quantities": [{"quantity": "the reaction's enthalpy at 298 K, in kJ/mol", "methods_and_checks": [{"for": ["TiF(NMe2)3", "ZrF(NMe2)3", "HfF(NMe2)3"], "about": "Single points, in Gaussian bases, on PBE0-D3(BJ) structures, with shared vibrational and spin–orbit terms. CCSD(T) is in a triple-zeta basis, with MP2's correction to quadruple zeta. A member may never have been made. The check that follows covers only the members that are marked as within it. On 30 measured transition metals' bond enthalpies (nearly all to F, Cl or methyl, and none of them to Zr or Hf), ωB97M-V is off by a mean of 18 kJ/mol (4.8%), and passes the marks that were set beforehand."}, {"for": ["SiF(NMe2)3"], "about": "Single points, in Gaussian bases, on PBE0-D3(BJ) structures, with shared vibrational and spin–orbit terms. CCSD(T) is in a triple-zeta basis, with MP2's correction to quadruple zeta. A member may never have been made. The check that follows covers only the members that are marked as within it. On 36 measured main-group bond enthalpies (nearly all to H, halogens or alkyls, and none of them to Ga or In), ωB97M-V is off by a mean of 10 kJ/mol (3.1%), and passes the marks that were set beforehand."}], "members": [{"member": "TiF(NMe2)3", "note": "It's within the check.", "ωB97M-V": 603.8, "PBE0-D3(BJ)": 600.5, "r²SCAN-D4": 631.8, "ωB97M(2)": 620.7, "CCSD(T)": 624.1}, {"member": "ZrF(NMe2)3", "ωB97M-V": 664.0, "PBE0-D3(BJ)": 643.1, "r²SCAN-D4": 654.1, "ωB97M(2)": 658.5, "CCSD(T)": 655.6}, {"member": "HfF(NMe2)3", "ωB97M-V": 685.0, "PBE0-D3(BJ)": 663.0, "r²SCAN-D4": 675.0, "ωB97M(2)": 678.9, "CCSD(T)": 684.7}, {"member": "SiF(NMe2)3", "note": "It's within the check.", "ωB97M-V": 686.5, "PBE0-D3(BJ)": 653.4, "r²SCAN-D4": 660.7, "ωB97M(2)": 678.6, "CCSD(T)": 681.4}], "agreement": {"margin": 4.0, "all methods": {"on_each_member's_sign": {"agree": 4, "disagree": 0}, "on_each_pair's_order": {"agree": 5, "disagree": 0, "too_close_to_tell": 1}}, "PBE0-D3(BJ) against ωB97M-V": {"on_each_member's_sign": {"agree": 4, "disagree": 0}, "on_each_pair's_order": {"agree": 5, "disagree": 0, "too_close_to_tell": 1}, "mean_difference": -19.8, "mean_absolute_difference_as_percent_of_the_mean_size": 3.0, "mean_absolute_difference_in_changes_between_members_as_percent_of_their_mean_size": 33.6}, "r²SCAN-D4 against ωB97M-V": {"on_each_member's_sign": {"agree": 4, "disagree": 0}, "on_each_pair's_order": {"agree": 5, "disagree": 0, "too_close_to_tell": 1}, "mean_difference": -4.42, "mean_absolute_difference_as_percent_of_the_mean_size": 2.8, "mean_absolute_difference_in_changes_between_members_as_percent_of_their_mean_size": 60.0}, "ωB97M(2) against ωB97M-V": {"on_each_member's_sign": {"agree": 4, "disagree": 0}, "on_each_pair's_order": {"agree": 5, "disagree": 0, "too_close_to_tell": 1}, "mean_difference": -0.65, "mean_absolute_difference_as_percent_of_the_mean_size": 1.4, "mean_absolute_difference_in_changes_between_members_as_percent_of_their_mean_size": 27.9}, "CCSD(T) against ωB97M-V": {"on_each_member's_sign": {"agree": 4, "disagree": 0}, "on_each_pair's_order": {"agree": 5, "disagree": 0, "too_close_to_tell": 1}, "mean_difference": 1.63, "mean_absolute_difference_as_percent_of_the_mean_size": 1.3, "mean_absolute_difference_in_changes_between_members_as_percent_of_their_mean_size": 33.8}}}, {"quantity": "the length of the bond that breaks, in Å", "methods_and_checks": ["Relaxed in PBE0-D3(BJ), in the DFT code. On 33 measured gas-phase bond lengths, PBE0-D3(BJ) is off by a mean of 0.009 Å (0.5%), and passes the marks that were set beforehand."], "members": [{"member": "TiF(NMe2)3", "PBE0-D3(BJ)": 1.807}, {"member": "ZrF(NMe2)3", "PBE0-D3(BJ)": 1.947}, {"member": "HfF(NMe2)3", "PBE0-D3(BJ)": 1.934}, {"member": "SiF(NMe2)3", "PBE0-D3(BJ)": 1.608}]}]}